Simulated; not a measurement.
{"formula": "C16H17ClO2Sn", "space_group": "Cc", "property": "Mössbauer parameters", "of": {"nucleus": "119Sn"}, "method": {"name": "r²SCAN+rVV10", "program": "dft", "known_error": "In our tests its isomer shifts missed 27 measured ones by 0.12 mm/s on average, and its splittings were typically a quarter off, and too large for tin(II)."}, "notes": ["The parameters are for atoms at rest. Velocities are for the γ ray of 23.87 keV. The splitting has the sign of eQVzz, for the excited level's tabulated quadrupole moment Q of −132 mb (Stone, IAEA, INDC(NDS)-0833, 2021).", "The isomer shift is against CaSnO₃ or SnO₂, from the density at the nucleus by a straight line that is fitted to the measured shifts of 27 sites. How well it ranks similar crystals hasn't been tested.", "Spin–orbit coupling is left out, which can move the gradients at and beside Sn. In our tests it moved some heavy elements' by next to nothing, and Bi's in Bi₂Se₃ by over half.", "The remaining notes are on the crystal's structure and ground state.", "The gap in r²SCAN+rVV10 is typically 20 to 30% too narrow, by our tests."], "structure": {"cell": {"a": 11.899, "b": 12.24, "c": 10.725, "beta": 94.64}, "sites": [["Sn", "4a", 0.0041, 0.0581, -0.0009], ["H", "4a", -0.0244, 0.2138, 0.5441], ["H", "4a", 0.0021, 0.4353, 0.3574], ["H", "4a", 0.0522, 0.3429, 0.9168], ["H", "4a", 0.0894, 0.4825, 0.0835], ["H", "4a", 0.1446, 0.1052, 0.4553], ["H", "4a", 0.1617, 0.1489, 0.2262], ["H", "4a", 0.1602, 0.3043, 0.3731], ["H", "4a", 0.2012, 0.0213, 0.5781], ["H", "4a", 0.1988, 0.0375, 0.7989], ["H", "4a", 0.1992, 0.2973, 0.7762], ["H", "4a", 0.2601, 0.118, 0.9226], ["H", "4a", 0.2735, 0.4259, 0.6088], ["H", "4a", 0.3184, 0.0106, 0.3916], ["H", "4a", 0.3494, 0.0835, 0.6874], ["H", "4a", 0.3526, 0.2342, 0.536], ["H", "4a", 0.3419, 0.3109, 0.0988], ["H", "4a", 0.3849, 0.3884, 0.8012], ["C", "4a", 0.0062, 0.1948, 0.1218], ["C", "4a", 0.0031, 0.3683, 0.2915], ["C", "4a", 0.0926, 0.2071, 0.2169], ["C", "4a", 0.0916, 0.2938, 0.3009], ["C", "4a", 0.1326, 0.3843, 0.9279], ["C", "4a", 0.1628, 0.0205, 0.482], ["C", "4a", 0.1536, 0.4626, 0.0209], ["C", "4a", 0.2156, 0.3589, 0.8484], ["C", "4a", 0.239, 0.0343, 0.8939], ["C", "4a", 0.2576, 0.4851, 0.5342], ["C", "4a", 0.32, 0.4108, 0.862], ["C", "4a", 0.3418, 0.4893, 0.9553], ["C", "4a", 0.4175, 0.1424, 0.696], ["C", "4a", 0.4194, 0.228, 0.6111], ["C", "4a", 0.4277, 0.2839, 0.1264], ["C", "4a", 0.478, 0.3618, 0.2261], ["O", "4a", 0.0042, 0.0446, 0.6919], ["O", "4a", 0.4876, 0.3294, 0.3385], ["Cl", "4a", 0.42, 0.1447, 0.1745]], "relaxed_in": "r²SCAN+rVV10", "starting_structure": "a measured one from the Crystallography Open Database"}, "values": {"sites": {"Sn": {"isomer_shift_mm_per_s": 1.41, "quadrupole_splitting_mm_per_s": -4.0, "Vzz_1e21_V_per_m2": 48.1, "asymmetry": 0.13, "Vzz_axis": "towards a neighbouring O"}}}, "ground_state": {"method": "r²SCAN+rVV10", "program": "dft", "energy_above_hull_meV_per_atom": 209, "magnetic_order": "none"}, "notes_on_the_results": {"notes": ["By Löwdin's projections, Sn's valence shell holds 1.07 s and 1.69 p electrons, of which the p orbital along the axis of Vzz holds 0.39 electrons, and the two across it 0.65 each on average. These counts move charge from anions to cations, so they compare only between sites with like neighbours, and to about 0.03 electron. In our tests such counts followed large changes of a gradient, but not always those of about 10%. In a few test crystals an s electron was worth about +3.6 mm/s of shift, and a p electron −0.4.", "The remaining notes are on the crystal's structure and ground state.", "Its volume ends 8% smaller than in the measured structure from which it began. The calculation leaves out thermal and zero-point expansion."]}, "run_times": {"this_property": ["r²SCAN+rVV10 single point with electric field gradients (74 atoms, 63 k-points): 29 s on 16 vCPUs (AMD EPYC).", "r²SCAN+rVV10 single point (74 atoms, 63 k-points): 69 s on 16 vCPUs (AMD EPYC).", "Together these used 26 vCPU-minutes."]}}